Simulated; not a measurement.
{"formula": "La7MnCl12", "space_group": "R-3", "property": "relaxed structure and formation energy", "method": {"name": "r²SCAN+rVV10", "program": "dft"}, "notes": ["A learned potential took the relaxation's first steps, and DFT finished it. No distortion of lower symmetry was looked for, except any that an order of spins or orbitals brings, so the crystal may be unstable against one.", "The hull is built from a list of measured and predicted phases of these elements, in the same method. Most of those were relaxed by a learned potential and then loosely by DFT, which in a few left the potential's cell as it was.", "In our tests the cohesive energies of 22 transition metals missed by 0.4 eV per atom on average, and a compound carries its elements' errors in proportion.", "A label such as La1 counts that element's sites, in the structure's order.", "Its gap is called direct or indirect in the zone of the magnetic cell, which is twice as large as the crystal's primitive cell and folds its bands.", "Without a U, the gap in r²SCAN+rVV10 of a compound with moments on an open d shell can be several times too narrow.", "r²SCAN+rVV10 can choose the wrong magnetic order, or give one to a crystal that really has none."], "caution": "Some of these results are doubtful; see the notes after them.", "values": {"formation_energy_eV_per_atom": -2.22, "energy_above_hull_meV_per_atom": 95, "cohesive_energy_eV_per_atom": 4.66, "band_gap_eV": 0.34, "gap_is_direct": true, "least_direct_gap_eV": 0.34, "density_g_per_cm3": 3.76, "volume_Å3_per_atom": 32.1, "magnetic_order": "antiferromagnetic", "kind_of_order_is_decided_in_this_method": false, "net_moment_μB_per_formula_unit": 0.0, "dimensions_of_bonding": 3, "is_polar": false, "nearest_neighbours_Å": {"La–Mn": 2.74, "La–Cl": 2.84}, "neighbours": {"La1": "6 Cl at 2.84 Å [LaCl₆ octahedron]", "La2": "1 Mn at 2.74 Å and 5 Cl at 2.87 to 3.03 Å", "Mn": "6 La at 2.74 Å [octahedron]", "Cl1": "3 La (1 at 2.87, 1 at 2.91 and 1 at 3.03 Å)", "Cl2": "3 La (1 at 2.84, 1 at 2.97 and 1 at 3.01 Å)"}, "shortest_distances_of_other_pairs_Å": {"La–La": 3.87}, "lowest_mixture_of_other_formulas": [{"formula": "LaCl3", "space_group": "P6_3/m", "share_of_atoms": 0.5, "formation_energy_eV_per_atom": -2.871, "structure_is_from": "the Materials Project"}, {"formula": "LaCl", "space_group": "P6_3/mmc", "share_of_atoms": 0.45, "formation_energy_eV_per_atom": -1.954, "structure_is_by_analogy": true}, {"formula": "Mn", "share_of_atoms": 0.05}], "energy_above_that_mixture_meV_per_atom": 95}, "structure": {"cell": {"a": 14.817, "c": 10.129}, "sites": [["La", "3a", 0, 0, 0], ["La", "18f", 0.036, 0.1663, 0.3446], ["Mn", "3b", 0, 0, 0.5], ["Cl", "18f", 0.0233, 0.5746, 0.1635], ["Cl", "18f", 0.0405, 0.1756, 0.8432]], "relaxed_in": "r²SCAN+rVV10", "before_relaxation": {"source": "a calculated one from the Alexandria database", "space_group": "R-3", "cell": {"a": 15.009, "c": 10.733}, "sites": [["La", "3a", 0, 0, 0], ["La", "18f", 0.034, 0.1656, 0.3552], ["Mn", "3b", 0, 0, 0.5], ["Cl", "18f", 0.0252, 0.5763, 0.1554], ["Cl", "18f", 0.0356, 0.1598, 0.8325]]}}, "notes_on_the_results": {"notes": ["Its opposed spins lie so far apart that its lead over parallel ones probably comes from another filling of the orbitals, and not from their coupling, so the kind of order isn't decided.", "Through its 6 Cl, La1 shares edges with 6 La. Through its 5 Cl, La2 shares edges with 2 La, and corners with 6 La (La–Cl–La 81 to 173°). That count leaves out Mn.", "The formation energy is relative to double hcp La, antiferromagnetic δ-Mn (lower in r²SCAN+rVV10 than its usual form) and Cl₂ molecules.", "Another structure of this formula, one from Alexandria in space group R-3 too, with much the same sites but 4% larger in volume, lies 6 meV per atom above the crystal."], "on_the_method": {"known_error": "On compounds with a large volume per atom in our tests, it missed measured formation enthalpies by 0.06 eV per atom and volumes by 1.7% on average. Its competing phases and elements may have used any of our builds. Put on one zero, their energies agreed within 0.13 meV per atom in nine of ten, but about one magnetic run in fifty ended in another state."}}, "run_times": {"relaxation_and_ground_state": ["The learned potential PET-OMat, first guess at the structure, which DFT may not use (20 atoms): 8 s on 4 vCPUs (Intel Xeon).", "r²SCAN+rVV10 single point, 15 runs (spin-polarised): from 13 s (20 atoms, 28 k-points, light settings) to 1.7 min (80 atoms, 16 k-points, light settings) on 16 vCPUs, summing to 8.6 min.", "r²SCAN+rVV10 single point (20 atoms, 28 k-points, light settings): 19 s on 4 vCPUs (Intel Xeon).", "r²SCAN+rVV10 relaxation, 4 runs (spin-polarised): from 65 s (40 atoms, 32 k-points, 6 steps) to 2.5 min (40 atoms, 32 k-points, 5 steps) on 16 vCPUs (Intel Xeon), summing to 6.8 min.", "r²SCAN+rVV10 single point with band energies, 3 runs (40 atoms, 32 k-points, spin-polarised): from 2.6 min (bands at 36 k-points) to 2.6 min (bands at 57 k-points) on 16 vCPUs (Intel Xeon), summing to 7.8 min.", "Together these used 6.2 vCPU-hours."]}}